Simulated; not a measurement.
{"formula": "CrPSe4", "space_group": "P-1", "property": "altermagnetism and spin splitting", "method": {"name": "r²SCAN+rVV10", "program": "dft", "known_error": "Its classing of a given order agreed with a second analysis for all 137 antiferromagnets in our tests, so it is as sure as the calculated order and structure."}, "notes": ["These values belong to the calculated collinear order, which may well not be the real one, and another order would have others.", "The remaining notes are on the crystal's structure and ground state.", "Without a U, the gap in r²SCAN+rVV10 of a compound with moments on an open d shell can be several times too narrow.", "r²SCAN+rVV10 can choose the wrong magnetic order, or give one to a crystal that really has none."], "caution": "The crystal's structure or ground state is in some doubt; see the notes after the results.", "values": {"is_altermagnet": false, "largest_spin_moment_within_a_sphere_μB": 2.95}, "structure": {"cell": {"a": 6.192, "b": 6.89, "c": 7.175, "alpha": 86, "beta": 80.29, "gamma": 90.4}, "sites": [["Cr", "2i", 0.2252, 0.3818, 0.1207], ["P", "2i", 0.2956, 0.7202, 0.7795], ["Se", "2i", 0.0574, 0.7393, 0.5904], ["Se", "2i", 0.0705, 0.7279, 0.0613], ["Se", "2i", 0.4212, 0.0869, 0.2505], ["Se", "2i", 0.4576, 0.4286, 0.7814]], "relaxed_in": "r²SCAN+rVV10", "starting_structure": "a calculated one from the Alexandria database"}, "ground_state": {"method": "r²SCAN+rVV10", "program": "dft", "energy_above_hull_meV_per_atom": 51, "magnetic_order": "antiferromagnetic", "kind_of_order_is_decided_in_this_method": false}, "notes_on_the_results": {"notes": ["In the calculated order, spins are parallel out to 3.84 Å, and opposed in all of the Cr–Cr pairs at 6.02 Å and in none at 6.19 Å. The real crystal's pattern can be another.", "It isn't an altermagnet, since a translation takes one spin's atoms to the other's, which makes the two spins' bands the same at every k-point. None of the orders that were searched is one.", "The remaining notes are on the crystal's structure and ground state.", "The crystal lies 51 meV per atom above another structure of this formula, one built by analogy in space group C2/m.", "The magnetic order is undecided, since the lowest states are too close to rank with confidence.", "The gap depends on the order: in r²SCAN+rVV10 and on the same k-points, another state, with a net moment of 3.0 μB per formula unit, has a gap that is 0.13 eV narrower."]}}